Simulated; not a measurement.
{"formula": "RhPSe", "space_group": "P2_13", "property": "piezoelectric response", "method": {"name": "r²SCAN, from the Berry phases and stresses of strained cells, the Born charges and the vibrations at Γ, at 0 K", "program": "dft", "known_error": "In our tests of r²SCAN on three crystals like wurtzite, d₃₃ was 2 to 20% from the measured one, and a soft crystal's coefficients, or those whose electrons' and atoms' parts largely cancel, can be much further off."}, "notes": ["The coefficients are the independent ones of one domain, in Voigt's notation, with x along a and y in the plane of a and b. e is for a held strain, and d for a free crystal.", "The remaining notes are on the crystal's structure and ground state.", "A real form can lie above another if it is made at high pressure or temperature. DFT can also misrank two forms, as r²SCAN puts rutile above anatase, and hcp Co above bcc.", "The gap in r²SCAN is typically 20 to 30% too narrow, by our tests."], "values": {"largest_longitudinal_e_C_per_m2": 0.18, "largest_longitudinal_d_pC_per_N": 1.1, "largest_shear_d_pC_per_N": 1.8, "size_of_hydrostatic_d_pC_per_N": 0.0, "largest_longitudinal_g_mV_m_per_N": 5.9, "largest_thickness_coupling_k2_percent": 0.1, "largest_shear_thickness_coupling_k2_percent": 0.2, "largest_clamped_film_e31f_C_per_m2": 0.19, "largest_harvesting_figure_GPa": 0.2, "e_C_per_m2": {"e14": 0.16}, "d_pC_per_N": {"d14": 1.8}, "elastic_constants_GPa": {"C11": 346, "C12": 65.9, "C44": 85.4}}, "structure": {"cell": {"a": 5.826}, "sites": [["Rh", "4a", 0.0138, 0.0138, 0.0138], ["P", "4a", 0.6135, 0.6135, 0.6135], ["Se", "4a", 0.3847, 0.3847, 0.3847]], "relaxed_in": "r²SCAN", "starting_structure": "a calculated one from the Materials Project"}, "ground_state": {"method": "r²SCAN", "program": "dft", "energy_above_hull_meV_per_atom": 20, "magnetic_order": "none"}, "notes_on_the_results": {"notes": ["The longitudinal e is largest in size along [111], at +0.18 C/m². Of that, +0.10 comes from the electrons with the atoms held, and +0.08 from the atoms' shifts, to which the vibration at 357 cm⁻¹ (91% P, by kinetic energy) gives +0.14.", "A plate's most nearly longitudinal thickness vibration has a coupling k² of up to 0.1%, with the plate's normal along [111]. Along it, the static permittivity with the cell held is 20.5, and the stiffness against stretching is 273 GPa. A shear thickness vibration's k² is up to 0.2%, with the normal along (x, y, z) = (0.71, 0.00, 0.71). Its motion is along (x, y, z) = (0.00, 1.00, 0.00), with an e of 0.16 C/m² in size and a stiffness at zero field of 85.4 GPa. The static permittivity along that normal is 20.5.", "In a film that its substrate holds in the plane, the transverse coefficient e₃₁,f, which is the charge on its faces for a stretch in the plane, is up to 0.19 C/m² in size, with the film's normal along (x, y, z) = (0.39, 0.39, 0.83). With that normal, e₃₁,f is −0.19 C/m² for a stretch along (x, y, z) = (0.71, −0.71, 0.00), against −0.04 for one across that. Of the −0.19, −0.11 comes from the electrons with the atoms held, and −0.08 from the atoms' shifts, to which the vibration at 357 cm⁻¹ (91% P, by kinetic energy) gives −0.15. The harvesting figure e₃₁,f²/ε is up to 0.2 GPa, with the normal along (x, y, z) = (0.39, 0.39, 0.83), where the film's relative permittivity is 20.5.", "In size, the largest longitudinal d is 1.1 pC/N, along [111]. The largest voltage coefficient g of a plate with electrodes on its faces, which is d over the free crystal's permittivity, both along its normal, is 5.9 mV m/N, along [111]. The largest shear coefficient of any cut is 1.8 pC/N in size, with the field along [001], and the shear in the plane normal to the field. The crystal isn't polar, so an equal pressure on all sides gives no polarisation.", "The remaining notes are on the crystal's structure and ground state.", "The crystal lies 20 meV per atom above another structure of this formula, one from Alexandria in space group Pca2_1."]}, "run_times": {"this_property": ["r²SCAN DFPT Γ-point phonons, permittivity and Born charges with their ground state (12 atoms, 5×5×5 k-mesh, 5×5×5 k-mesh for the density and further k-points of its own for the field's response): 39 s on 16 vCPUs (AMD EPYC).", "r²SCAN single point with Berry-phase polarisation, 3 runs (12 atoms, 6×6×6 k-mesh): 48 s to 1.8 min each on 4 vCPUs (AMD EPYC), summing to 4.4 min.", "Together these used 28 vCPU-minutes."]}}